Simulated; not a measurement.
{"formula": "Sr3SnTe4", "space_group": "P4/mmm", "property": "effective masses", "method": {"name": "r²SCAN+rVV10 without spin–orbit coupling or phonons, as the bare bands' conductivity masses, averaged over each edge's carriers at 300 K", "program": "The DFT code and BoltzTraP2 26.3.1", "known_error": "In our tests against HSE06 with spin–orbit coupling, r²SCAN's mean masses were 8% off for the electrons of 12 semiconductors and 13% off for the holes of nine, which were mostly too light."}, "notes": ["A carrier's mass is the harmonic mean over directions.", "The distance to the next band is the least at one k-point, among the states within 0.1 eV of the edge.", "Spin–orbit coupling on its heavy atoms can change the masses markedly.", "Values are capped at 50 mₑ. A heavier mass is only rough, and the interpolation's noise can make it far too light.", "The remaining notes are on the crystal's structure and ground state.", "Without spin–orbit coupling, a narrow gap in r²SCAN+rVV10 of a compound of Sb, Te, Hg or Tl can be too wide as well as too narrow.", "With spin–orbit coupling a gap in r²SCAN+rVV10 is usually too narrow, so it needn't be nearer the real one than the gap without."], "structure": {"cell": {"a": 4.657, "c": 13.226}, "sites": [["Sr", "1a", 0, 0, 0], ["Sr", "2h", 0.5, 0.5, 0.2523], ["Sn", "1b", 0, 0, 0.5], ["Te", "1c", 0.5, 0.5, 0], ["Te", "1d", 0.5, 0.5, 0.5], ["Te", "2g", 0, 0, 0.2547]], "relaxed_in": "r²SCAN+rVV10", "starting_structure": "a calculated one, made by putting other elements into a structure from the Materials Project or the Crystallography Open Database and relaxing it with the learned potential PET-OMat"}, "values": {"electron_mass_mₑ": 0.2, "electron_masses_by_direction_mₑ": {"in the ab plane": 0.14, "along c": 4.3}, "electron_density_of_states_mass_mₑ": 0.55, "effective_density_of_conduction_states_at_300_K_per_cm3": 1e+19, "conduction_bottom_at": "X", "distance_to_the_next_conduction_band_eV": 0.18, "hole_mass_mₑ": 0.16, "hole_masses_by_direction_mₑ": {"in the ab plane": 0.11, "along c": "over 50"}, "hole_density_of_states_mass_mₑ": 0.78, "effective_density_of_valence_states_at_300_K_per_cm3": 1.7e+19, "valence_top_at": "X", "distance_to_the_next_valence_band_eV": 1.1}, "ground_state": {"method": "r²SCAN+rVV10", "program": "dft", "energy_above_hull_meV_per_atom": 24, "magnetic_order": "none"}, "notes_on_the_results": {"notes": ["Holes, whose edge lies at X: 0.11 mₑ in the ab plane and 2200 along c, with a harmonic mean of 0.16. Their density-of-states mass, with all bands and valleys, is 0.78 mₑ. At the edge's own wavevector, the next band lies 1.17 eV lower. Among the states within 0.1 eV of the edge, that vertical distance falls to about 1.10 eV."]}, "run_times": {"this_property": ["r²SCAN+rVV10 single point with band energies (8 atoms, 100 k-points, bands at 30 k-points): 15 s on 4 vCPUs (AMD EPYC).", "r²SCAN+rVV10 single point with band energies, 5 runs (8 atoms, 100 k-points): from 9 s (bands at 127 k-points) to 15 s (bands at 320 k-points) on 16 vCPUs (AMD EPYC), summing to 66 s.", "BoltzTraP2, band interpolation and Boltzmann transport (8 atoms, 3 bands, 633 irreducible k-points): 11 s on 4 vCPUs (Intel Xeon).", "Together these used 19 vCPU-minutes."]}}